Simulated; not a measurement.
{"formula": "Ba2CrHO3", "space_group": "Immm", "property": "magnetic ground state among collinear orders", "method": {"name": "r²SCAN", "program": "dft", "known_error": "On insulators without a U in our tests, it told rightly whether a magnet has a net moment or is an antiferromagnet in 124 of 135, missed measured ordered moments by 0.4 μB on average, and gave an order to 9 of 22 that really have none. Its competing phases and elements may have used any of our builds. Put on one zero, their energies agreed within 0.13 meV per atom in nine of ten, but about one magnetic run in fifty ended in another state."}, "notes": ["The moments are spins alone, and a site's is that within a sphere whose radius is about 0.4 of its atom's shortest bond.", "A label such as O2 counts that element's sites, in the structure's order."], "caution": "Some of these results are doubtful; see the notes after them.", "values": {"magnetic_order": "antiferromagnetic", "kind_of_order_is_decided_in_this_method": true, "net_moment_μB_per_formula_unit": 0.0, "site_moments_μB": {"Cr": [2.28, -2.28], "O2": [0.04, -0.04]}, "list_of_orders": [{"order": "the ground state's order (spins opposed in all of the Cr–Cr pairs at 3.81 Å, all at 4.03 Å and half at 7.26 Å)", "energy_meV_per_magnetic_atom": -60}, {"order": "spins opposed in none of the Cr–Cr pairs at 3.81 Å, all at 4.03 Å and half at 7.26 Å", "energy_meV_per_magnetic_atom": -42}, {"order": "spins opposed in none of the Cr–Cr pairs at 3.81 Å, none at 4.03 Å and all at 7.26 Å", "energy_meV_per_magnetic_atom": -0.8}, {"order": "parallel spins", "energy_meV_per_magnetic_atom": 0}]}, "structure": {"cell": {"a": 3.801, "b": 4.02, "c": 13.452}, "sites": [["Ba", "4i", 0, 0, 0.3531], ["Cr", "2a", 0, 0, 0], ["O", "2d", 0.5, 0, 0.5], ["O", "4i", 0, 0, 0.1483], ["H", "2b", 0, 0.5, 0.5]], "relaxed_in": "r²SCAN", "starting_structure": "a calculated one from the Alexandria database"}, "ground_state": {"method": "r²SCAN", "program": "dft", "energy_above_hull_meV_per_atom": 3}, "notes_on_the_results": {"notes": ["By their coarse meshes of k-points, the list's energies can be several meV off.", "Spins are opposed in all of the Cr–Cr pairs at 3.80 Å and in all at 4.02 Å. The spins form alternating (110) layers, 2.8 Å apart. The pairs that O bridges at over 140° are Cr–O–Cr at 4.02 Å (180°), all opposed.", "This is the lowest state found from six collinear starts. The list's distances and energies, per Cr, are from rougher runs with fewer k-points, on the structure relaxed from parallel spins. With the two compared states relaxed and with the full k-points, this state lies 68 meV per Cr below parallel spins. The list leaves out further states, from +9.1 up. In the list, the states at −0.8 and 0 are metals.", "Without a U, the gap in r²SCAN of a compound with moments on an open d shell can be several times too narrow."]}}